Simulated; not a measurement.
{"formula": "CuSO4·H2O", "space_group": "P-1", "property": "magnetic ordering temperature, exchange couplings and magnons", "method": {"name": "r²SCAN+U (U = 3 eV on Cu) fit to collinear orders' energies, with a classical Monte Carlo", "program": "The DFT code and UppASD 6.0.2", "known_error": "Our tests had too few crystals with such spins to give its error."}, "notes": ["The couplings are from the energies of collinear orders, with the relaxed crystal held. 27 runs were made, in cells of up to 36 atoms. The k-meshes have 30 to 72 points.", "The magnons are from linear spin-wave theory without anisotropy.", "Without a U, this fit gave KCuF₃ five times its measured temperature, so with spins on Cu its temperatures may be far too high.", "The Curie–Weiss temperature is much rougher than an ordering temperature, and can have the wrong sign where couplings compete.", "A coupling's neighbours are the number of such pairs that an atom of its first site has, on average.", "With the same couplings, quantum spins S would have mean-field and Curie–Weiss temperatures (S + 1)/S times as large as these classical ones.", "With a U the couplings and magnons may still be too strong. Classical spins order too low, which can hide that in the temperature.", "An element's sites are numbered as they come in the structure.", "The remaining notes are on the crystal's structure and ground state.", "In our tests on ten oxides and oxychlorides of divalent Cu, the gap in r²SCAN with a U missed measured ones by 0.4 eV on average, and was from 1.0 too narrow to 0.4 too wide.", "r²SCAN+U can choose the wrong magnetic order, or give one to a crystal that really has none."], "structure": {"cell": {"a": 5.031, "b": 5.168, "c": 7.593, "alpha": 108.06, "beta": 108.15, "gamma": 92.92}, "sites": [["Cu", "1a", 0, 0, 0], ["Cu", "1h", 0.5, 0.5, 0.5], ["H", "2i", 0.0313, 0.565, 0.6931], ["H", "2i", 0.1525, 0.5859, 0.2199], ["S", "2i", 0.3965, 0.0676, 0.7504], ["O", "2i", 0.1387, 0.4328, 0.2702], ["O", "2i", 0.2639, 0.1637, 0.9022], ["O", "2i", 0.2967, 0.1864, 0.5961], ["O", "2i", 0.2882, 0.8417, 0.1544], ["O", "2i", 0.3352, 0.7596, 0.671]], "relaxed_in": "r²SCAN+U (U = 3 eV on Cu)", "starting_structure": "a measured one from the Crystallography Open Database"}, "values": {"neel_temperature_K": 3.6, "mean_field_temperature_K": 11, "curie_weiss_temperature_K": -1.5, "model_keeps_the_order": true, "magnon_bandwidth_meV": 6.8, "fastest_magnon_speed_km_per_s": 1.1, "slowest_magnon_speed_km_per_s": 0.3, "mean_spins_with_what_they_induce_μB": {"Cu1": 1.0, "Cu2": 1.0}, "chief_couplings": [{"pair": "Cu1–Cu2", "distance_Å": 3.84, "neighbours": 2, "spins": "parallel", "J_meV": 0.34}, {"pair": "Cu1–Cu2", "distance_Å": 5.29, "neighbours": 2, "spins": "opposed", "J_meV": 0.11}, {"pair": "Cu1–Cu2", "distance_Å": 5.31, "neighbours": 2, "spins": "parallel", "J_meV": 0.03}, {"pair": "Cu1–Cu2", "distance_Å": 6.23, "neighbours": 2, "spins": "opposed", "J_meV": 0.02}, {"pair": "Cu1–Cu1", "distance_Å": 5.03, "neighbours": 2, "spins": "opposed", "J_meV": -1.36}, {"pair": "Cu1–Cu1", "distance_Å": 5.17, "neighbours": 2, "spins": "parallel", "J_meV": -0.01}, {"pair": "Cu1–Cu1", "distance_Å": 7.59, "neighbours": 2, "spins": "opposed", "J_meV": -0.01}, {"pair": "Cu2–Cu2", "distance_Å": 5.03, "neighbours": 2, "spins": "opposed", "J_meV": -0.04}, {"pair": "Cu2–Cu2", "distance_Å": 5.17, "neighbours": 2, "spins": "parallel", "J_meV": 0.05}, {"pair": "Cu2–Cu2", "distance_Å": 7.03, "neighbours": 2, "spins": "opposed", "J_meV": -0.03}, {"pair": "Cu2–Cu2", "distance_Å": 7.68, "neighbours": 2, "spins": "parallel", "J_meV": 0.01}]}, "ground_state": {"method": "r²SCAN+U", "program": "dft", "energy_above_hull_meV_per_atom": 0, "magnetic_order": "antiferromagnetic"}, "notes_on_the_results": {"notes": ["They are fitted to E = −Σ J e·e over pairs of unit vectors, so a positive J favours parallel spins. There are 16 couplings, out to 7.7 Å, which take in those of longer bonds. Of the couplings, 5 are too small to tell from none, and taken as none. The fit has no separate term for 4 bonds within that reach. The fit misses the energies by 0.00 meV per spin, where those energies span 2.2 meV per spin.", "All of one atom's couplings add up to: Cu1 +3.21, Cu2 +0.73 meV. In such a sum each counts as positive where it favours this order. In the model, parallel spins lie 1.2 meV per spin above this order, with the structure held.", "In the model this order is stable against every small turn, so no spiral, canting or other order lies lower."]}, "run_times": {"this_property": ["r²SCAN+U single point, 27 runs (spin-polarised): from 9 s (18 atoms, 72 k-points) to 28 s (36 atoms, 32 k-points) on 16 vCPUs (AMD EPYC), summing to 7.6 min.", "UppASD, classical Heisenberg Monte Carlo temperature scan with the model's ground state and spin waves (4 spins and 30 couplings per cell, supercells of some thousands of spins): 33 s on 16 vCPUs (AMD EPYC).", "Together these used 2.2 vCPU-hours."]}}